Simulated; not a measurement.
{"formula": "Ra2LuPuO6", "space_group": "Fm-3m", "property": "magnetic ground state among collinear orders", "method": {"name": "r²SCAN+U (U = 1 eV on Pu)", "program": "dft", "known_error": "Our tests don't give its error for the magnetic order of a compound of Np or Pu, and it can choose the wrong order, or give one to a crystal that really has none."}, "notes": ["The moments are spins alone, and a site's is that within a sphere whose radius is about 0.4 of its atom's shortest bond.", "The values with spin–orbit coupling rest on a further run, with no atom moved and the spins started along c. All the others leave it out. A small change in an actinide's spin doesn't show that the coupling matters little.", "Nearly all the compounds of Ra from which the hull is built are copies of like elements' compounds, so a missing competing phase is likelier than usual.", "The moments on plutonium are the spins alone, without the orbital moment, which opposes the spin and is usually as large or larger. The real moments on plutonium, and their order, may be quite different, or they may vanish."], "caution": "Some of these results are doubtful; see the notes after them.", "structure": {"cell": {"a": 8.704}, "sites": [["Ra", "8c", 0.25, 0.25, 0.25], ["Lu", "4a", 0, 0, 0], ["Pu", "4b", 0.5, 0.5, 0.5], ["O", "24e", 0.2537, 0, 0]], "relaxed_in": "r²SCAN+U (U = 1 eV on Pu)", "starting_structure": "a guess, made by putting other elements into another crystal's structure, with its cell estimated from like compounds, by learned potentials and a fit to DFT's volumes"}, "values": {"magnetic_order": "antiferromagnetic", "kind_of_order_is_decided_in_this_method": true, "net_moment_μB_per_formula_unit": 0.0, "site_moments_μB": {"Pu": [2.77, -2.77]}, "with_spin_orbit": {"sizes_of_spin_moments_μB": {"Pu": 2.59}}, "without_it_on_the_same_k_points": {"sizes_of_spin_moments_μB": {"Pu": 2.77}}, "list_of_orders": [{"order": "the ground state's order (spins opposed in half of the Pu–Pu pairs at 6.15 Å)", "energy_meV_per_magnetic_atom": -2.7}, {"order": "spins opposed in 2/3 of the Pu–Pu pairs at 6.15 Å", "energy_meV_per_magnetic_atom": -0.3}, {"order": "parallel spins", "energy_meV_per_magnetic_atom": 0}, {"order": "no moments", "energy_meV_per_magnetic_atom": 2394}]}, "ground_state": {"method": "r²SCAN+U", "program": "dft", "energy_above_hull_meV_per_atom": 0}, "notes_on_the_results": {"notes": ["By their coarse meshes of k-points, the list's energies can be several meV off.", "Spins are opposed in half of the Pu–Pu pairs at 6.15 Å and in all at 8.70 Å. The spins form alternating (111) layers, 5.0 Å apart. With its spins parallel, the net moment is 3.00 μB per formula unit, which counts the spin outside the spheres too.", "This is the lowest state found from four collinear starts. The list's distances and energies, per Pu, are from rougher runs with fewer k-points, on the structure relaxed from parallel spins. With the full k-points, and relaxed only where that promised a gain, this state lies 2.8 meV per Pu below parallel spins. Relaxing this order promised next to no gain, so its structure is the one to which the parallel start relaxed. In the list, the state at +2394 is a metal.", "The electrons with a U may settle in several states, and this is the lowest that a search found in this cell. A run that starts from free atoms' orbitals, with high parallel spins, ends instead in a metal. Before DFT's relaxation, which may have begun from a structure that a learned potential had relaxed, that lies 65 meV per atom above the lowest state that a search of the orbitals finds."]}}